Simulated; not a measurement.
{"formula": "YSn4", "space_group": "Imma", "property": "orbital make-up of the electronic states", "method": {"name": "r²SCAN, with Löwdin's projections of the states", "program": "our DFT code", "known_error": "In our tests on 61 crystals, our DFT code and VASP agreed within 0.05 eV on a centre and 1 point on a share nine times in ten, but another choice of orbitals often changes a share by 10 to 60% of itself, and typically moves a centre by 0.1 eV, or by 0.3 for an early metal's d and 0.7 for a metal's p."}, "notes": ["Our DFT code projects the states on free atoms' orbitals, made orthogonal by Löwdin's method, and our own script averages over energy, so counts and shares are approximate.", "A shell's centre is the mean energy of the middle 80% of its filled states, over all its element's atoms, and its marks are the means around their 10% and 90% points. Its count includes its share of the bonds, so a formally empty shell has one too.", "Energies are from the Fermi level, and states are counted down to −17 eV. A shell may have gaps between its marks, so its centre is a mean and needn't be a level. Weight in a distant band can pull a mark far out, and the centre too.", "Densities of states are of both spins, and are converged to about 5%, except beside narrow peaks and in dips. Those at the Fermi level are averaged over about 0.1 eV, so beside a steep edge they take in its tail.", "The rest of the states lies in shells that aren't named, such as most elements' outer s, or in no orbital, as between the atoms. Most metals' empty p shells aren't projected on, so their neighbours' counts and shares take in part of that weight.", "The d shell of Y is wide enough to take in part of the neighbours' states, so its weight in the filled states and at the Fermi level can be too high.", "These states are calculated without spin–orbit coupling, which would split Sn 5p.", "The remaining notes are on the crystal's structure and ground state.", "r²SCAN puts grey tin, the reference for Sn, about 0.1 eV per atom too far below white tin, the metal (against the real difference in Mehl et al., arXiv:2010.07168). So a metal's formation energy can be about 0.1 eV too high for each Sn atom, as our fit to measured intermetallics also finds, with a wide scatter. That changes its energy above the hull only where elemental Sn is a competing phase."], "structure": {"cell": {"a": 4.492, "b": 6.441, "c": 18.457}, "sites": [["Y", "4e", 0, 0.25, 0.4101], ["Sn", "4a", 0, 0, 0], ["Sn", "4e", 0, 0.25, 0.5967], ["Sn", "8h", 0, 0.0096, 0.8079]], "relaxed_in": "r²SCAN", "starting_structure": "a calculated one from the Alexandria database"}, "values": {"filled_shells": {"Y 4d": {"electrons_per_atom": 2.2, "centre_eV": -2.69, "lower_mark_eV": -7.4, "upper_mark_eV": -0.5}, "Sn 5s": {"electrons_per_atom": 1.5, "centre_eV": -7.09, "lower_mark_eV": -10.0, "upper_mark_eV": -2.3}, "Sn 5p": {"electrons_per_atom": 2.5, "centre_eV": -3.18, "lower_mark_eV": -8.0, "upper_mark_eV": -0.8}}, "states_at_the_fermi_level_per_eV_per_atom": 0.41, "mean_states_per_eV_per_atom_in_ranges_from_the_fermi_level": {"−1.5 to 0 eV": 0.48, "−0.3 to 0 eV": 0.38, "0 to 0.3 eV": 0.48, "0 to 1.5 eV": 0.55}, "shares_at_the_fermi_level_percent": {"Sn 5p": 61, "Y 4d": 21, "Sn 5s": 14, "the rest": 5}, "states_at_the_fermi_level_per_eV_per_atom_of_its_element": {"Y 4d": 0.42, "Sn 5s": 0.069, "Sn 5p": 0.31}}, "ground_state": {"method": "r²SCAN", "program": "our DFT code", "energy_above_hull_meV_per_atom": 109, "magnetic_order": "none"}, "notes_on_the_results": {"notes": ["Within 1.5 eV of the Fermi level the density of states, per eV and atom and averaged over about 0.1 eV, is highest (0.62) at +1.35 eV. Within 1.5 eV of the Fermi level it is lowest (0.33) at −0.30 eV."]}, "run_times": {"this_property": ["Our DFT code, r²SCAN single point with density of states (10 atoms, 8×8×8 k-mesh, 15×15×15 k-mesh for the density of states): 64 s on 16 vCPUs (AMD EPYC)."]}}